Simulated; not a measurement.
{"material": "A free film of polar orthorhombic (Pca2₁) Hf0.5Zr0.5O2 with (110) faces, 8 layers of cations thick, at its crystal's own lattice, with 5 × (H2O taken up) on each face of the cell", "series": ["A free film of polar orthorhombic (Pca2₁) Hf0.5Zr0.5O2 with (110) faces, 8 layers of cations thick, at its crystal's own lattice, with both faces ended alike. What changes is the ending.", "A free film of a compound in the phase polar orthorhombic (Pca2₁) with (110) faces, 8 layers of cations thick, at its crystal's own lattice, with 5 × (H2O taken up) on each face of the cell. What changes is the compound.", "A free film of Hf0.5Zr0.5O2 with faces that come from the fluorite cube's {110}, 8 layers of cations thick, at its crystal's own lattice, with 5 × (H2O taken up) on each face of the cell. What changes is the phase and its face.", "A free film of polar orthorhombic (Pca2₁) Hf0.5Zr0.5O2 with (110) faces, 8 layers of cations thick, at its crystal's own lattice, with n × (H2O taken up) on each face of the cell. What changes is the number n."], "method": "Plane-wave PAW DFT in VASP 6.6.1, with static nuclei and a 600 eV cutoff, on a neutral periodic film of Zr8Hf8O42H20 with 14 Å of vacuum and a dipole correction. It was cut from the crystal's r²SCAN+rVV10 structure (indexed on a cell of 5.249, 5.038 and 5.061 Å at 90.0°, 90.0° and 90.0°), with a face of 5.061 × 7.274 Å at 90.0°. Hf and Zr fill alternate planes, which cross the film. Energies are on a 2×1 k-mesh that is shifted off Γ. Levels are on a 2×2 one with Γ, which can miss a band's edge, and so are HSE06's energies, as differences from r²SCAN+rVV10's. One-shot HSE06 is HSE06's energy and levels on r²SCAN+rVV10's orbitals, without self-consistency. There is no vibrational energy, substrate or electrode. The learned potential PET-MAD, with an electrostatic term of ours, relaxed 886 arrangements of a face on 1 cut of the crystal, with the inside held, and then 48 whole films. It also relaxed 3 starts made from the forms that like films take at another thickness or strain, in a smaller cell or in a like compound, or from its own with Hf and Zr exchanged. With steps from PET-MAD, r²SCAN+rVV10 relaxed 5 structures, and this is the lowest that keeps the phase. The others ended +0.00, +0.00, +0.03 and +0.07 eV from it. No larger cell was searched, and no other phase unless this film or a like one fell into it. Every atom was free, with no symmetry. The other functionals' values are single points on that structure and on its crystal's. By our own marks, a film keeps its phase if at most a twentieth of its middle layers' bonds break, as few are new, and as vectors they lie within 0.35 Å of the crystal's on average. A bond that moves by over 1.2 Å counts as broken.", "known_errors": ["r²SCAN+rVV10's adsorption energies of water, with no vibrations, against 10 heats measured on oxides' powders: 39% off on average (our mark is 25%), and 10 are too large in size; the changes between them are 59% off (mark 50%), and 26 of 33 go the right way. This missed our marks.", "r²SCAN+rVV10's adsorption energies of water and ammonia, with no vibrations, against 6 from thermal desorption off single faces of TiO2 and MgO: 24% off on average (our mark is 25%), and 5 are too large in size; the changes between them are 40% off (mark 50%), and 6 of 6 go the right way. This met our marks.", "r²SCAN+rVV10's surface energies with water, against 7 measured on powders: 62% off on average (our mark is 25%), and 0 are too large in size; the changes between them are 92% off (mark 50%), and 13 of 17 go the right way. This missed our marks.", "The crystals' ionisation energies in HSE06, one-shot or self-consistent, against 9 from photoemission on oxides and GaN: 7% off on average (our mark is 10%), and 3 are too large in size; the changes between them are 71% off (mark 50%), and 24 of 27 go the right way. This missed our marks.", "A search with twice the effort, from another seed, found a lower form, by over 0.02 J/m², in 3 of 34 films with an ending or moved ions that keep their phase. The largest gain was 0.09 J/m², or 8% of their mean surface energy.", "The records give the forms so found, but a film with no such start may have missed as much.", "With hydrogen on the faces, the levels depend on which of several nearly tied arrangements is lowest. In 33 of our first 94 watered films with several forms, those within 0.1 eV of each other differed by over 0.5 eV in the vacuum's step, and by up to 1.9 eV, or 30% of an ionisation energy.", "In PBEsol, Quantum ESPRESSO's energies for each area differ from VASP's by 1.1% on average, in 82 of our bare films.", "On average over the 306 of our bare Hf0.5Zr0.5O2 films that had both, one-shot HSE06 differs from self-consistent HSE06 by 0.2% in the energy for each area, +0.05 eV (+0.6%) in the ionisation energy and +0.13 eV (+2.4%) in the gap."], "doubts": ["Some of these results are doubtful; see the notes after them."], "thickness_at_the_crystal's_density_nm": 1.45, "r²SCAN+rVV10_phase": "Of the 78 bonds that its middle has as cut, it has broken 0, and it has made 0 new. As vectors they lie 0.05 Å from the crystal's. The coordination there is 6.8. So it keeps its phase.", "energies": {"about": "The film's energy over that of its crystal and the gases, for the area of its two faces, so it's their mean. The cell takes up 10 H2O, as free molecules at 0 K.", "surface_energy_J_per_m2": {"r²SCAN+rVV10": -0.956, "r²SCAN": -0.907, "PBEsol": -1.016, "LDA": -1.611, "one-shot HSE06": -0.693}, "the_compound's_usual_phase": "monoclinic (P2₁/c)", "the_film's_energy_over_that_phase's_crystal_and_the_gases_meV_per_cation": {"r²SCAN+rVV10": -235.3, "r²SCAN": -205.3, "PBEsol": -236.0, "LDA": -418.8, "one-shot HSE06": -132.2}, "its_own_crystal's_part_of_that_meV_per_cation": {"r²SCAN+rVV10": 39.3, "r²SCAN": 55.3, "PBEsol": 55.8, "LDA": 43.9, "one-shot HSE06": 66.7}, "coverage": "13.58 × (H2O taken up) per nm²", "energy_of_the_change_from_the_bare_film_eV": {"for": "each (H2O taken up)", "r²SCAN+rVV10": -1.341, "r²SCAN": -1.209, "PBEsol": -1.198, "LDA": -1.56, "one-shot HSE06": -1.05, "methods_agree_on_the_sign": "yes"}}, "r²SCAN+rVV10_stress": {"about": "The film's stress beyond its crystal's, as the mean of its two faces. It's positive where a face would shrink, and x is along the cell's first axis.", "surface_stress_N_per_m": {"xx": -1.01, "yy": -1.32, "xy": 0.0}}, "r²SCAN+rVV10_polarisation": {"cations'_mean_shift_against_the_anions_along_x_y_and_the_normal_A": {"in_the_crystal": [-0.289, 0.0, 0.0], "in_the_film's_middle": [-0.276, 0.0, 0.0]}, "about_that_shift": "The film's is the crystal's, plus the mean change in each middle cation's offset from the centre of the 8 anions that are its nearest in the unstrained crystal.", "that_shift_in_the_middle_along_the_crystal's_as_percent_of_it": 96}, "levels_eV": {"the_top's_vacuum_over_the_bottom's": {"r²SCAN+rVV10": 0.0, "r²SCAN": 0.0, "PBEsol": 0.0, "LDA": 0.0}, "about_the_edges": "Against the vacuum beside each face. The film's own edges are its last filled and first empty levels, wherever in the film they lie. The crystal's edges are those of the bulk, placed by the mean potential at the middle layers' cations, so they leave out surface states and confinement.", "the_film's_own_edges": {"r²SCAN+rVV10": {"top": {"ionisation_energy": 5.81, "electron_affinity": 1.09}, "bottom": {"ionisation_energy": 5.81, "electron_affinity": 1.09}, "gap": 4.72}, "one-shot HSE06": {"top": {"ionisation_energy": 6.56, "electron_affinity": 0.6}, "bottom": {"ionisation_energy": 6.56, "electron_affinity": 0.61}, "gap": 5.96}}, "the_crystal's_edges": {"r²SCAN+rVV10": {"top": {"ionisation_energy": 5.75, "electron_affinity": 1.16}, "bottom": {"ionisation_energy": 5.75, "electron_affinity": 1.17}, "gap": 4.58}, "one-shot HSE06": {"top": {"ionisation_energy": 6.5, "electron_affinity": 0.67}, "bottom": {"ionisation_energy": 6.5, "electron_affinity": 0.67}, "gap": 5.83}}, "change_in_the_crystal's_ionisation_energy_from_the_bare_film_as_the_faces'_mean": {"r²SCAN+rVV10": -0.41, "one-shot HSE06": -0.41, "methods_agree_on_the_sign": "yes"}, "a_triplet's_energy_over_this_state_in_r²SCAN+rVV10": "about 4.9. "}, "r²SCAN+rVV10_structure": {"about": "Coordinations are Hoppe's effective ones, with their weighted bond lengths. An anion's charge is Bader's, with its hydrogens'. A face's anions are those down to 1.2 Å under its outer layer of cations.", "space_group_within_0.05_A": "P2_1", "its_cut_leaves_two_like_faces": true, "the_crystal": {"coordination": 6.8, "bond_A": 2.139, "bader_charge_e": 2.67, "anions": ["4 O on 3 cations at 2.11 Å, -1.33 e", "4 O on 4 cations at 2.18 Å, -1.34 e"]}, "layers_of_cations_from_the_top": {"coordination": [6.8, 6.5, 6.8, 6.7, 6.7, 6.8, 6.5, 6.8], "bond_A": [2.135, 2.129, 2.138, 2.136, 2.136, 2.138, 2.129, 2.135], "bader_charge_e": [2.7, 2.67, 2.67, 2.67, 2.67, 2.67, 2.67, 2.7]}, "spacings_between_them_A": [1.613, 2.036, 1.601, 2.043, 1.6, 2.036, 1.612], "their_changes_from_the_crystal's_percent": [2.3, -1.1, 1.6, -0.8, 1.5, -1.1, 2.3], "each_face's_anions_and_any_foreign_ones_inside": {"top": ["3 O on 3 cations at 2.09 Å, -1.31 e", "2 OH on 1 cation at 2.12 Å, -0.69 e", "1 OH on 2 cations at 2.19 Å, -0.70 e", "1 OH on 3 cations at 2.24 Å, -0.69 e", "2 OH2 on 0 cations, -0.01 e", "1 OH2 on 1 cation at 2.22 Å, -0.01 e"], "bottom": ["3 O on 3 cations at 2.09 Å, -1.31 e", "2 OH on 1 cation at 2.12 Å, -0.69 e", "1 OH on 2 cations at 2.19 Å, -0.70 e", "1 OH on 3 cations at 2.24 Å, -0.69 e", "2 OH2 on 0 cations, -0.01 e", "1 OH2 on 1 cation at 2.22 Å, -0.01 e"]}, "cell_A": [[5.061, 0.0, 0.0], [0.0, 7.274, 0.0], [0.0, 0.0, 35.7]], "fractional_positions": {"H": "0.7172 0.0474 0.8041; 0.7423 0.1193 0.7618; 0.5608 0.8752 0.7496; 0.1336 0.5747 0.7485; 0.9482 0.8690 0.7474; 0.0435 0.3761 0.7430; 0.5631 0.3321 0.7409; 0.2989 0.8106 0.7262; 0.3631 0.4973 0.7066; 0.1249 0.0515 0.7032; 0.6246 0.1958 0.2968; 0.8631 0.7499 0.2934; 0.7988 0.4365 0.2738; 0.0631 0.9149 0.2591; 0.5430 0.8708 0.2570; 0.4480 0.3782 0.2525; 0.6333 0.6722 0.2516; 0.0608 0.3719 0.2504; 0.2418 0.1279 0.2381; 0.2139 0.2001 0.1959", "O": "0.7505 0.0076 0.7790; 0.1994 0.4494 0.7494; 0.7136 0.2649 0.7311; 0.5022 0.7973 0.7288; 0.0157 0.8216 0.7239; 0.1233 0.1488 0.6844; 0.4770 0.5120 0.6844; 0.9669 0.5107 0.6733; 0.6159 0.0102 0.6621; 0.1069 0.8077 0.6479; 0.5005 0.3064 0.6248; 0.5913 0.6897 0.6233; 0.0014 0.2711 0.6220; 0.5004 0.0063 0.5820; 0.0922 0.6048 0.5817; 0.9994 0.9820 0.5779; 0.6027 0.4897 0.5576; 0.1073 0.2803 0.5445; 0.4936 0.7837 0.5239; 0.6027 0.1615 0.5204; 0.9937 0.7626 0.5199; 0.4938 0.4851 0.4800; 0.1026 0.0861 0.4796; 0.9936 0.4640 0.4761; 0.6074 0.9674 0.4554; 0.1026 0.7580 0.4423; 0.4991 0.2656 0.4220; 0.5922 0.6426 0.4182; 0.0000 0.2413 0.4180; 0.5013 0.9762 0.3780; 0.0914 0.5576 0.3767; 0.0003 0.9410 0.3751; 0.6073 0.4397 0.3520; 0.1160 0.2371 0.3378; 0.4670 0.7366 0.3267; 0.9770 0.7352 0.3156; 0.6233 0.0985 0.3155; 0.5155 0.4253 0.2761; 0.0020 0.4500 0.2712; 0.2135 0.9822 0.2689; 0.6990 0.7975 0.2506; 0.2498 0.2396 0.2210", "Zr": "0.7515 0.7536 0.6785; 0.2571 0.0445 0.6291; 0.7481 0.2413 0.5750; 0.2433 0.5285 0.5268; 0.7433 0.7193 0.4732; 0.2479 0.0065 0.4250; 0.7570 0.2026 0.3709; 0.2516 0.4936 0.3215", "Hf": "0.7488 0.2762 0.6728; 0.2410 0.5325 0.6318; 0.7422 0.7568 0.5719; 0.2447 0.0124 0.5304; 0.7445 0.2353 0.4695; 0.2422 0.4908 0.4281; 0.7409 0.7148 0.3681; 0.2488 0.9711 0.3272"}}, "notes_on_the_results": {"doubts": ["Some of its molecules are on no cation, and can turn at little cost, so its levels and the vacuum's step are those of just one of many nearly tied arrangements."]}, "run_times": ["a crystal's r²SCAN+rVV10 relaxation in VASP, with steps from PET-MAD, 2 runs (12 atoms): 219 to 255 s each on 16 vCPUs (AMD EPYC).", "a search of the faces with the learned potential PET-MAD, 5 runs (48 to 78 atoms): 135 to 849 s each on 16 vCPUs (AMD EPYC, Intel Xeon).", "a film's r²SCAN+rVV10 relaxation in VASP, with steps from PET-MAD, 6 runs (48 to 78 atoms): 415 to 1,589 s each on 16 vCPUs (AMD EPYC, Intel Xeon).", "relaxations with the learned potential PET-MAD, 5 runs (48 to 78 atoms): 49 to 72 s each on 8 vCPUs (Intel Xeon).", "a film's single points in VASP, in r²SCAN+rVV10, r²SCAN, PBEsol and the LDA, with Bader's charges by critic2, 2 runs (48 to 78 atoms): 600 to 1,177 s each on 16 vCPUs (AMD EPYC).", "a film's r²SCAN+rVV10 single point in VASP, as a triplet (78 atoms): 1,904 s on 16 vCPUs (AMD EPYC).", "a film's one-shot HSE06 single point in VASP, after one in r²SCAN+rVV10, 2 runs (48 to 78 atoms): 728 to 1,461 s each on 16 vCPUs (AMD EPYC).", "a crystal's single points in VASP, in r²SCAN+rVV10, r²SCAN, PBEsol and the LDA, with Bader's charges by critic2 (12 atoms): 133 s on 8 vCPUs (AMD EPYC).", "a crystal's one-shot HSE06 single point in VASP, after one in r²SCAN+rVV10, 3 runs (12 atoms): 177 to 210 s each on 8 vCPUs (AMD EPYC).", "a crystal's single points in VASP, in r²SCAN+rVV10, r²SCAN, PBEsol and the LDA, with Bader's charges by critic2, 2 runs (12 atoms): 215 to 322 s each on 16 vCPUs (AMD EPYC).", "a film's HSE06 single point in VASP, after one in r²SCAN+rVV10 (48 atoms): 4,729 s on 32 vCPUs (AMD EPYC).", "a crystal's HSE06 single point in VASP, after one in r²SCAN+rVV10 (12 atoms): 884 s on 32 vCPUs (AMD EPYC).", "a molecule's r²SCAN+rVV10 relaxation in VASP, and its single points in the other functionals (3 atoms): 457 s on 16 vCPUs (AMD EPYC)."]}